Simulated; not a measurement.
{"formula": "FeCrF6", "space_group": "R-3", "property": "orbital make-up of the electronic states", "method": {"name": "r²SCAN+U (U = 2.5 eV on Fe and 1 eV on Cr), with Löwdin's projections of the states", "program": "our DFT code", "known_error": "In our tests on eleven compounds of Cr to Ni, VASP's U, which acts on other orbitals than our DFT code's, gave the d states 1 to 9 points more of the valence edge, in one made the lowest empty state another band's, and moved the d states' centre up by up to 0.4 eV and the anion's p down by up to 0.6 in the five where those were compared, while another choice of orbitals often changes a share by 10 to 60% of itself."}, "notes": ["Our DFT code projects the states on free atoms' orbitals, made orthogonal by Löwdin's method, and our own script averages over energy, so counts and shares are approximate.", "A shell's centre is the mean energy of the middle 80% of its filled states, over all its element's atoms, and its marks are the means around their 10% and 90% points. Its count includes its share of the bonds, so a formally empty shell has one too.", "What a shell has below the lowest energy that is counted, as in the 2s bands of N, O and F, is left out, so its count can be short.", "Energies are from the valence-band top, and states are counted down to −12 eV. A shell may have gaps between its marks, so its centre is a mean and needn't be a level. Weight in a distant band can pull a mark far out, and the centre too.", "The U lowers the filled states of the shell that it acts on and raises the empty ones, so these figures depend on its size.", "The shares of the highest filled and the lowest empty state are means over any states that are degenerate with them. Those within 0.3 eV can differ, since a flatter band nearby can outweigh that state.", "The rest of the states lies in shells that aren't named, such as most elements' outer s, or in no orbital, as between the atoms. Most metals' empty p shells aren't projected on, so their neighbours' counts and shares take in part of that weight.", "The remaining notes are on the crystal's structure and ground state.", "In our tests on five chlorides and bromides, the gap in r²SCAN with a U was up to 1.5 eV too narrow. We have tested no fluoride, whose gap may be several eV too narrow.", "r²SCAN+U can choose the wrong magnetic order, or give one to a crystal that really has none."], "structure": {"cell": {"a": 5, "c": 13.369}, "sites": [["Fe", "3a", 0, 0, 0], ["Cr", "3b", 0, 0, 0.5], ["F", "18f", 0.0035, 0.3796, 0.2494]], "relaxed_in": "r²SCAN+U (U = 2.5 eV on Fe and 1 eV on Cr)", "starting_structure": "a calculated one from the Alexandria database"}, "values": {"filled_shells": {"Fe 3d": {"electrons_per_atom": 5.5, "centre_eV": -6.3, "lower_mark_eV": -7.7, "upper_mark_eV": -2.4}, "Cr 3d": {"electrons_per_atom": 3.8, "centre_eV": -2.0, "lower_mark_eV": -5.3, "upper_mark_eV": -0.1}, "F 2p": {"electrons_per_atom": 5.6, "centre_eV": -3.6, "lower_mark_eV": -5.7, "upper_mark_eV": -2.2}}, "shares_within_0.3_eV_of_the_valence_band_top_percent": {"Cr 3d": 67, "F 2p": 28, "Fe 3d": 1, "the rest": 3}, "shares_within_0.3_eV_of_the_conduction_band_bottom_percent": {"Fe 3d": 89, "F 2p": 7, "Cr 3d": 3, "the rest": 1}, "shares_of_the_highest_filled_state_percent": {"Cr 3d": 64, "F 2p": 32, "Fe 3d": 2, "the rest": 2}, "shares_of_the_lowest_empty_state_percent": {"Fe 3d": 81, "Cr 3d": 13, "F 2p": 3, "the rest": 3}, "other_spins_edge_below_the_valence_band_top_eV": 1.53, "other_spins_edge_above_the_conduction_band_bottom_eV": 2.51, "top_and_bottom_have_opposite_spins": false}, "ground_state": {"method": "r²SCAN+U", "program": "our DFT code", "energy_above_hull_meV_per_atom": 3, "magnetic_order": "ferrimagnetic"}, "run_times": {"this_property": ["Our DFT code, r²SCAN+U single point with density of states (8 atoms, 6×6×6 k-mesh, 14×14×14 k-mesh for the density of states, spin-polarised): 27 s on 16 vCPUs (AMD EPYC)."]}}